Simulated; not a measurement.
{"title": "CH₃F breaking its C–F bond, on bare α-Al₂O₃(1-102)", "sort": "an etchant's dissociation", "process": "chemical etching, by neutral molecules or atoms in a vacuum, with no ions, light or solvent", "equation": "the surface + CH₃F(g) → CH₃ (on 1 O) + F (on 1 Al)", "notation": "A star marks an atom that is bound to the rest of the solid, a dot a dangling bond, and (g) one molecule or atom in the gas.", "surface": "bare α-Al₂O₃(1-102).", "molecules": ["CH₃F, fluoromethane"], "series": [{"series": "A molecule breaks one of its bonds on a bare surface (the surface: bare α-Al₂O₃(1-102))", "what_changes": "the etchant", "here": "CH₃F"}, {"series": "A molecule breaks one of its bonds on a bare surface (the etchant: CH₃F)", "what_changes": "the surface and its site", "here": "bare α-Al₂O₃(1-102)"}], "method": {"slab": "The slab was cut from the bulk crystal, with 3 layers of five planes, of which the lowest is held. Its back is bare and relaxed. For this record DFT relaxed all but the 50 held atoms of the slab's 150 (Al₆₀O₉₀), in a periodic cell of 10.80 by 11.29 Å at 87° (1.22 nm²) that is 25 Å high. The cell's sides and the held atoms' places were set beforehand, with our DFT code, another plane-wave PAW code.", "dft": "Plane-wave PAW DFT in VASP 6.6.1, with a cutoff of 500 eV, the Γ point alone, Gaussian smearing of 0.01 eV and a dipole correction. Each gas is one molecule in a box, at the same cutoff. The PAW datasets are VASP's Al, C_GW_new, F_GW_new, H_GW and O_GW_new, whose projectors are applied in real space on slabs. Structures were converged on r²SCAN+rVV10's own forces, to 0.03 eV/Å unless a doubt says otherwise, by our optimiser, in which a learned potential only chooses the next point. Each energy is then a single point from a fresh start, with its total moment held at a whole number. Where a closed shell on a slab had orbitals that polarise easily, or a narrow gap, a start with opposed moments was tried too, and a triplet if that won, if the gap was narrow or, in r²SCAN+rVV10, if one atom had filled and empty levels close together. A molecule with a small gap was tried at other total moments. Other methods began from r²SCAN+rVV10's moments, and on a slab kept an open shell's total. The lowest state is given, and that search can miss a lower one. The values in HSE06-D3(BJ), rev-vdW-DF2 and RPBE are such single points on r²SCAN+rVV10's structures, and not those methods' own minima or saddles. RPBE has no dispersion term, so can put a state that dispersion binds, as it does a large adsorbed molecule, far too high. Short launches in RPBE start each run, seed its spins, and print the charges of r²SCAN+rVV10's orbitals, which they then hold still. Their energies and forces, of which VASP can warn, aren't used. HSE06's exact exchange is on VASP's coarser grid (PRECFOCK = Fast), which by an estimate puts about 1% of such cases off by 0.02 to 0.05 eV, or over 10% of a small value.", "search": "Paths were searched with the potential PET-MAD (PET-MAD-S 1.6, learned from r²SCAN without spin), with D3(BJ) added. From 3 choices of reacting atoms it relaxed 129 poses with the bonds half made, tried to climb from 16 of them to saddles, and drove the bonds from 10 other starts, and found 20 paths, repeats included. 6 of the lowest paths were then tried in DFT. The record gives one that runs downhill from the gas if there is one, and otherwise the lowest, preferring those without side reactions. Each saddle has a negative curvature in DFT, and was followed down on both sides. A lower path, or another reaction altogether, may exist. Any barrier between the gas and the path's start wasn't searched for in DFT. Beside those counts, a second search from 26 new starts, with another learned potential, offered DFT two further paths. The path that is given came from it. The lowest product was sought from poses of the whole gas, and then by 195 relaxations in another learned potential, with the fragments set down at random sites or as in like cases' products. DFT relaxed 4 of the forms that those searches gave. The times that are listed leave out those searches' runs on the potentials.", "zero_point_terms": "They are harmonic, from the vibrations of 15 atoms at and around the reacting bonds, with all the others held. DFT's are from central differences of 0.03 Å, which soften the turning of an X–H, so that a free H₂'s or HF's reads up to about 200i cm⁻¹. "}, "known_errors": ["This sort of step hasn't been checked against measurements. Where 17 saddles from the same search were set against experiments, mostly for small molecules on silicon and metals, r²SCAN+rVV10's energy from the gas was off by 0.38 eV on average (70% of their mean size), and too low in 16. These checks, and any counts of repeated searches, are from calculations in our DFT code, another code. The quickest 26 of 28 steps that were searched afresh in both codes had the same sort of outcome, though in one a search found only a part of the path. Their r²SCAN+rVV10 barriers and other energies differed by a mean 0.018 eV (under 2%), and by at most 0.05 eV but for two reaction energies (0.13 and 0.28 eV), whose searches probably found different products. The other 2 weren't compared.", "In a random 44 steps with a whole barrier, a harder search from another seed moved that by a mean 0.04 eV (3%), and lowered no highest saddle by over 0.05 eV, but in two it found only a barrier 0.3 or 0.5 eV (5 or 48%) higher. Of eight with a partial or stray path, it lowered one by 1.05 eV (75% of those barriers' mean). Of 11 with no barrier, it gave a saddle in one. ", "Energies are electronic ones, extrapolated to no smearing, with no zero-point, thermal or entropy terms and no spin–orbit coupling. They hold for this slab and coverage, and the slab's size wasn't varied for this case.", "The usual search tries only some starts, at nearby pairs of sites, so for a dissociation it can miss a much easier route, such as an attack from another side or by a farther atom."], "reacting_bonds": {"mechanism_searched": "One C–F bond parts. The halves were drawn towards open atoms of the surface, but are free to end anywhere, or to part further.", "site_and_mechanism": "with F drawn to Al and C to O", "bonds_to_break": ["F155–C151"], "pairs_that_the_search_drew_together": ["Al131–F155", "O147–C151"]}, "outcome": "One saddle was found on the path. The lowest product found with no other bond of the gas parted is another form of CH₃ (on 1 O) + F (on 1 Al).", "values": [{"quantity": "barrier", "definition": "The energy of the saddle less that of the path's start.", "eV": {"r²SCAN+rVV10": 1.67, "HSE06-D3(BJ)": 1.87, "rev-vdW-DF2": 1.54, "RPBE": 1.66}, "agreement": "The slab's 3 methods with dispersion span 0.33 eV, or 20% of r²SCAN+rVV10's value.", "zero_point_term_to_add_eV": {"r²SCAN+rVV10": -0.06}}, {"quantity": "saddle's energy from the gas", "definition": "The energy of the saddle less that of the reactants apart. It's negative where the saddle lies below the gas's level.", "eV": {"r²SCAN+rVV10": 0.74, "HSE06-D3(BJ)": 1.07, "rev-vdW-DF2": 0.77, "RPBE": 1.49}, "agreement": "The slab's 3 methods with dispersion agree on the sign, and span 0.33 eV, or 45% of r²SCAN+rVV10's value. RPBE, without dispersion, has the same sign as r²SCAN+rVV10.", "zero_point_term_to_add_eV": {"r²SCAN+rVV10": 0.0}}, {"quantity": "reverse barrier", "definition": "The energy of the saddle less that of the path's end.", "eV": {"r²SCAN+rVV10": 2.43, "HSE06-D3(BJ)": 2.66, "rev-vdW-DF2": 2.32, "RPBE": 2.44}, "agreement": "The slab's 3 methods with dispersion span 0.34 eV, or 14% of r²SCAN+rVV10's value.", "zero_point_term_to_add_eV": {"r²SCAN+rVV10": -0.04}}, {"quantity": "adsorption energy", "definition": "The energy of the path's start less that of the reactants apart. It's negative where the gas binds, before it reacts. Only places near the reacting sites were searched.", "eV": {"r²SCAN+rVV10": -0.93, "HSE06-D3(BJ)": -0.81, "rev-vdW-DF2": -0.77, "RPBE": -0.17}, "agreement": "The slab's 3 methods with dispersion agree on the sign, and span 0.16 eV, or 17% of r²SCAN+rVV10's value. RPBE, without dispersion, has the same sign as r²SCAN+rVV10.", "zero_point_term_to_add_eV": {"r²SCAN+rVV10": 0.06}}, {"quantity": "reaction energy", "definition": "The energy of the path's end less that of the reactants apart. It's negative where the step releases energy. The product is the minimum in which this path ends, and may not be the lowest.", "eV": {"r²SCAN+rVV10": -1.69, "HSE06-D3(BJ)": -1.6, "rev-vdW-DF2": -1.55, "RPBE": -0.94}, "agreement": "The slab's 3 methods with dispersion agree on the sign, and span 0.14 eV, or 8% of r²SCAN+rVV10's value. RPBE, without dispersion, has the same sign as r²SCAN+rVV10.", "zero_point_term_to_add_eV": {"r²SCAN+rVV10": 0.04}}, {"quantity": "reaction energy to the lowest product found", "definition": "The energy of the same bond's splitting, to the lowest product of a separate search over sites and conformers, which a learned potential proposed and DFT relaxed. No path to that product was calculated. This case's series take this value. In it C151 is bonded to H152, H154, H153 and O141; F155 is bonded to Al131.", "eV": {"r²SCAN+rVV10": -1.89, "HSE06-D3(BJ)": -1.78, "rev-vdW-DF2": -1.71, "RPBE": -1.04}, "agreement": "The slab's 3 methods with dispersion agree on the sign, and span 0.18 eV, or 10% of r²SCAN+rVV10's value. RPBE, without dispersion, has the same sign as r²SCAN+rVV10."}], "rate_constants": {"about": "log₁₀ of rates in s⁻¹ over one saddle at one site, by harmonic transition-state theory. Each takes its method's energies, and r²SCAN+rVV10's quantum vibrations of the atoms that the zero-point terms cover, with those under 50 cm⁻¹ raised to that. The spread is that of the methods with dispersion. It isn't the whole error, since tunnelling, other paths, anharmonic motion and the other atoms' entropy are left out. None is given where a barrier is too low for the theory, or from a molecule that the method binds by under 3kT. They haven't been checked against measurements, and aren't rates of growth or etching.", "tables": [{"of": "From the gas over the saddle. It's for a free site and an ideal gas at 1 Torr, and holds while adsorbed molecules mostly desorb again. None is given where they would mostly fill the site.", "rates": [{"celsius": 250, "log10_per_second": {"r²SCAN+rVV10": -5.8, "HSE06-D3(BJ)": -8.9, "rev-vdW-DF2": -6.1, "RPBE": -13.0}, "spread_in_decades": 3.1}, {"celsius": 600, "log10_per_second": {"r²SCAN+rVV10": -2.6, "HSE06-D3(BJ)": -4.5, "rev-vdW-DF2": -2.8, "RPBE": -6.9}, "spread_in_decades": 1.9}]}, {"of": "From the path's start over the saddle. The molecule can desorb instead, so this doesn't rank gases by how readily they react.", "rates": [{"celsius": 25, "log10_per_second": {"r²SCAN+rVV10": -15.2, "HSE06-D3(BJ)": -18.6, "rev-vdW-DF2": -13.0, "RPBE": -15.0}, "spread_in_decades": 5.6}, {"celsius": 250, "log10_per_second": {"r²SCAN+rVV10": -3.4, "HSE06-D3(BJ)": -5.3, "rev-vdW-DF2": -2.1, "RPBE": null}, "spread_in_decades": 3.2}, {"celsius": 600, "log10_per_second": {"r²SCAN+rVV10": 3.0, "HSE06-D3(BJ)": 1.8, "rev-vdW-DF2": 3.7, "RPBE": null}, "spread_in_decades": 1.9}]}, {"of": "Backwards from the path's end over the saddle.", "rates": [{"celsius": 25, "log10_per_second": {"r²SCAN+rVV10": -28.4, "HSE06-D3(BJ)": -32.3, "rev-vdW-DF2": -26.5, "RPBE": -28.5}, "spread_in_decades": 5.8}, {"celsius": 250, "log10_per_second": {"r²SCAN+rVV10": -11.0, "HSE06-D3(BJ)": -13.2, "rev-vdW-DF2": -9.9, "RPBE": -11.0}, "spread_in_decades": 3.3}, {"celsius": 600, "log10_per_second": {"r²SCAN+rVV10": -1.7, "HSE06-D3(BJ)": -3.0, "rev-vdW-DF2": -1.0, "RPBE": -1.7}, "spread_in_decades": 2.0}]}]}, "states": {"about": "All of these are r²SCAN+rVV10's, unless a key names another method. An atom's number is its place in the cell, and a bonded neighbour is any atom within about 1.3 times the sum of the covalent radii, which at a saddle can be a mere contact. Energies count from the surface before the step, with any arriving gas far away. An imaginary wavenumber is from DFT's curvature along a direction that the optimiser's model gave, so its size is roughly a lower limit. Stiff vibrations are the harmonic ones above 1300 cm⁻¹, of the atoms around the reacting bonds alone. A slab's gap and edges are those of the whole thin slab at its k-points, surface states and underside included, so they aren't the material's own. Where a molecule has no bound empty level, its LUMO is a state of its box. The dipole is the whole cell's, and is positive where its positive end is on top. Bader's charges are from VASP's smooth valence density, in basins that critic2 found, and in tests lay up to 0.23 e from those of our DFT code (about 6% of Si's, and 10% of H's). ", "in_order": [{"state": "the surface before the step", "is": "a minimum", "bonded_neighbours_Å": {"Al131": "O141 1.77, O146 1.83, O101 1.87, O121 1.89, O126 1.98", "O147": "Al136 1.77, Al132 1.83, Al117 1.93"}, "bader_charges_e": {"Al131": 2.5, "O147": -1.65}, "gap_eV": {"r²SCAN+rVV10": 4.76, "HSE06-D3(BJ)": 5.74}, "band_edges_from_the_vacuum_eV": {"r²SCAN+rVV10": {"highest_filled": -6.57, "lowest_empty": -1.81}, "HSE06-D3(BJ)": {"highest_filled": -7.38, "lowest_empty": -1.64}}, "dipole_e_Å": -0.01}, {"state": "the arriving gas", "is": "a molecule of CH₃F", "lengths_Å": {"F155–C151": 1.39}, "stiff_vibrations_per_cm": [1467, 1481, 1483, 3018, 3108, 3110], "bonded_neighbours_Å": {"C151": "H154 1.09, H152 1.09, H153 1.09, F155 1.39", "F155": "C151 1.39"}, "bader_charges_e": {"C151": 0.56, "F155": -0.67}, "homo_lumo_gap_eV": {"r²SCAN+rVV10": 8.3, "HSE06-D3(BJ)": 9.04}}, {"state": "the path's start", "is": "a minimum", "energy_eV": -0.93, "lengths_Å": {"F155–C151": 1.44, "Al131–F155": 1.94, "O147–C151": 3.32}, "stiff_vibrations_per_cm": [1448, 1480, 1500, 3015, 3137, 3174], "bonded_neighbours_Å": {"Al131": "O141 1.79, O146 1.83, O121 1.94, O101 1.95, O126 2.01, F155 1.94", "O147": "Al136 1.79, Al132 1.84, Al117 1.95", "C151": "H152 1.09, H154 1.09, H153 1.09, F155 1.44", "F155": "C151 1.44, Al131 1.94"}, "bader_charges_e": {"Al131": 2.52, "O147": -1.65, "C151": 0.35, "F155": -0.71, "sum over the atoms from the gas": -0.02}, "gap_eV": {"r²SCAN+rVV10": 4.75, "HSE06-D3(BJ)": 5.7}, "dipole_e_Å": 0.38}, {"state": "the saddle", "is": "a saddle", "energy_eV": 0.74, "lengths_Å": {"F155–C151": 2.0, "Al131–F155": 1.79, "O147–C151": 2.23}, "imaginary_wavenumber_per_cm": 526, "stiff_vibrations_per_cm": [1379, 1416, 3101, 3318, 3442], "bonded_neighbours_Å": {"Al131": "F155 1.79, O146 1.82, O141 1.82, O126 2.02, O121 2.03, O101 2.12", "O147": "Al136 1.83, Al132 1.88, Al117 2.11", "C151": "H153 1.06, H152 1.07, H154 1.09", "F155": "Al131 1.79"}, "bader_charges_e": {"Al131": 2.52, "O147": -1.51, "C151": 0.02, "F155": -0.75, "sum over the atoms from the gas": -0.2}, "gap_eV": {"r²SCAN+rVV10": 2.9, "HSE06-D3(BJ)": 4.1}, "dipole_e_Å": 0.16}, {"state": "the path's end", "is": "a minimum", "energy_eV": -1.69, "lengths_Å": {"F155–C151": 3.05, "Al131–F155": 1.68, "O147–C151": 1.45}, "stiff_vibrations_per_cm": [1448, 1477, 1483, 3007, 3091, 3120], "bonded_neighbours_Å": {"Al131": "F155 1.68, O141 1.82, O146 1.83, O121 2.05, O126 2.11, O101 2.26", "O147": "C151 1.45, Al136 1.89, Al132 1.99, Al117 2.24", "C151": "H152 1.09, H153 1.09, H154 1.09, O147 1.45", "F155": "Al131 1.68"}, "bader_charges_e": {"Al131": 2.52, "O147": -1.43, "C151": 0.48, "F155": -0.87, "sum over the atoms from the gas": -0.29}, "gap_eV": {"r²SCAN+rVV10": 4.66, "HSE06-D3(BJ)": 5.66}, "dipole_e_Å": -0.15, "other_bonds_since_the_reactants": "O101–Al131 parted"}]}, "structures": {"about": "Positions in Å of the reacting groups and the atoms that hold them, with the vacuum along +z. The minima and saddles are r²SCAN+rVV10's. The slab is periodic in its plane, so two bonded atoms may be printed a cell apart.", "the path's start": "O101 2.39 0.93 12.89; Al117 4.59 3.48 13.30; O121 4.73 1.80 14.06; O126 3.95 -0.72 14.07; Al131 3.10 0.98 14.71; Al132 5.51 5.51 14.57; Al136 2.43 4.26 14.57; O141 2.20 2.50 14.99; O146 1.71 -0.18 14.99; O147 4.16 4.33 15.00; C151 4.52 1.84 17.17; H152 4.08 1.93 18.15; H153 4.40 2.75 16.57; H154 5.55 1.48 17.21; F155 3.79 0.79 16.51", "the saddle": "O101 2.39 0.92 12.89; Al117 4.60 3.47 13.27; O121 4.73 1.81 14.04; O126 3.95 -0.72 14.10; Al131 3.10 0.94 14.89; Al132 5.52 5.53 14.58; Al136 2.39 4.27 14.54; O141 2.18 2.50 14.97; O146 1.68 -0.19 15.01; O147 4.12 4.39 15.10; C151 4.25 2.85 16.71; H152 3.19 2.98 16.71; H153 4.76 2.54 15.83; H154 4.83 3.07 17.60; F155 3.77 0.91 16.55", "the path's end": "O101 2.38 0.92 12.87; Al117 4.61 3.43 13.22; O121 4.73 1.83 14.07; O126 3.95 -0.74 14.08; Al131 3.12 0.97 15.00; Al132 5.57 5.56 14.52; Al136 2.32 4.25 14.53; O141 2.18 2.52 14.99; O146 1.68 -0.16 15.00; O147 4.09 4.39 15.17; C151 4.37 3.86 16.49; H152 3.44 3.60 16.99; H153 4.95 2.94 16.43; H154 4.90 4.63 17.07; F155 3.84 0.86 16.52"}, "run_times": ["search for the step's paths with the learned potential PET-MAD and D3(BJ) (155 atoms): 2,657 s on 16 vCPUs (Intel Xeon).", "starts for a second search with the learned potential PET-MAD and D3(BJ) (155 atoms): 502 s on 8 vCPUs (AMD EPYC).", "searches for saddles and their ends with a learned potential, and not DFT (155 atoms): 26 s on one shared H100.", "single points on a second search's paths with the learned potential PET-MAD and D3(BJ) (155 atoms): 74 s on 4 vCPUs (Intel Xeon).", "r²SCAN+rVV10 relaxation in VASP, with the learned potential PET-MAD choosing the steps, 8 runs (150 to 155 atoms): 277 to 901 s each on 32 vCPUs (AMD EPYC, Intel Xeon).", "r²SCAN+rVV10 single point in VASP, after a rough start in RPBE, 11 runs (150 to 155 atoms): 207 to 465 s each on 32 vCPUs (AMD EPYC, Intel Xeon).", "r²SCAN+rVV10 relaxation of a molecule in VASP, with the learned potential PET-MAD choosing the steps (5 atoms): 391 s on 8 vCPUs (AMD EPYC).", "r²SCAN+rVV10 single point of a molecule in VASP, after a rough start in RPBE (5 atoms): 122 s on 8 vCPUs (AMD EPYC).", "r²SCAN+rVV10 search for saddles and their ends in VASP, with the learned potential PET-MAD choosing the steps (155 atoms): 22,158 s on 32 vCPUs (Intel Xeon).", "rev-vdW-DF2 single point in VASP, after a rough start in RPBE, 5 runs (150 to 155 atoms): 195 to 292 s each on 16 vCPUs (AMD EPYC, Intel Xeon).", "RPBE single point in VASP, after a rough start in RPBE, 5 runs (150 to 155 atoms): 182 to 246 s each on 16 vCPUs (AMD EPYC, Intel Xeon).", "HSE06-D3(BJ) single point in VASP, after a rough start in RPBE, 5 runs (150 to 155 atoms): 417 to 672 s each on 32 vCPUs (AMD EPYC, Intel Xeon).", "rev-vdW-DF2 single point of a molecule in VASP, after a rough start in RPBE (5 atoms): 35 s on 8 vCPUs (AMD EPYC).", "RPBE single point of a molecule in VASP, after a rough start in RPBE (5 atoms): 16 s on 8 vCPUs (AMD EPYC).", "HSE06-D3(BJ) single point of a molecule in VASP, after a rough start in RPBE (5 atoms): 29 s on 8 vCPUs (AMD EPYC).", "r²SCAN+rVV10 force constants by finite differences in VASP, 4 runs (150 to 155 atoms): 4,494 to 18,039 s each on 32 vCPUs (AMD EPYC, Intel Xeon).", "r²SCAN+rVV10 force constants by finite differences in VASP (5 atoms): 581 s on 8 vCPUs (AMD EPYC)."]}